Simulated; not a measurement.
{"formula": "Zn4B6O13", "space_group": "I-43m", "property": "lattice thermal conductivity", "of": {"temperature_K": 300}, "method": {"name": "the phonons' Boltzmann equation with three-phonon, four-phonon and isotope scattering, and wave-like tunnelling between branches, on forces from r²SCAN", "program": "The DFT code, phono3py 4.13 and FourPhonon 1.3, with our own scripts for the force constants and the isotopes' scattering", "known_error": "In our test of r²SCAN near 300 K on 44 crystals that are bonded in three dimensions, it lay typically 13% above single crystals' measured values and 50% above polycrystals', and one in ten was off by a factor of 2. Our tests used an earlier version of our scripts."}, "notes": ["The crystal is taken as perfectly ordered, and any mixing of its elements on one kind of site, as in a solid solution, would usually lower the conductivity, and greatly if their masses differ widely.", "The conductivity is a mean over directions, for the perfect lattice as it is at 0 K, whether or not that survives to this temperature.", "The force constants were fitted to the forces in 48 randomly displaced supercells, with Born charges found by perturbation theory with r²SCAN.", "The strongest bonds set the cubic forces' share, which says little of a loosely held atom.", "The carriers' medians are weighted by the heat that each mode carries, and that of the free path needn't be the product of the other two. These medians follow whichever modes still carry the heat, so more scattering can raise them.", "Branches are counted from the lowest at each wavevector.", "The phonons' mesh has 343 wavevectors, and a listed mode's share of the heat is that of all its equivalent wavevectors together. The modes nearest Γ also stand for the longer waves that the mesh misses, so their shares, and those of the lowest frequencies, depend on the mesh.", "Tunnelling between branches is in the conductivity, and is left out of the shares of the heat and of the medians.", "The grains' walls are taken to scatter every phonon.", "An element's sites are numbered in the order in which the structure lists them.", "Wavevectors q are in the reciprocal axes of the conventional cell.", "The remaining notes are on the crystal's structure and ground state.", "The gap in r²SCAN is typically 20 to 30% too narrow, by our tests."], "values": {"conductivity_W_per_m_K": 29, "isotopically_pure_conductivity_W_per_m_K": 29, "conductivity_in_100_nm_grains_W_per_m_K": 9.2, "frequency_below_which_heat_is_carried_in_100_nm_grains_cm-1": {"50%": 105, "90%": 534}, "percent_of_heat_by_the_lowest_three_branches_in_100_nm_grains": 67, "lattice_thermal_diffusivity_mm2_per_s": 11, "isochoric_heat_capacity_MJ_per_m3_K": 2.56, "heat_carriers": {"median_free_path_nm": null, "median_speed_km_per_s": 4.3, "median_lifetime_ps": null, "percent_of_heat_capacity_that_carries_half_the_heat": null}, "frequency_below_which_heat_is_carried_cm-1": {"50%": 71, "90%": 148}, "percent_of_heat_by_frequency_cm-1": {"0 to 50": 33, "50 to 100": 43, "100 to 150": 14, "150 to 200": 1, "200 to 250": 2, "250 to 300": 1, "300 to 350": 1, "350 to 400": 0, "over 400": 5}, "percent_of_heat_by_branch": {"1": 37, "2": 30, "3": 23, "4": 0, "5": 0, "6": 1, "7 to 69": 10}, "modes_that_carry_the_most_heat": [{"branch": 1, "at": "q = (1/7, 1/7, 0)", "equivalent_wavevectors": 12, "frequency_cm-1": 40, "speed_km_per_s": 4.3, "lifetime_ps": null, "percent_of_heat": null}, {"branch": 2, "at": "q = (1/7, 1/7, 0)", "equivalent_wavevectors": 12, "frequency_cm-1": 44, "speed_km_per_s": 4.6, "lifetime_ps": null, "percent_of_heat": null}, {"branch": 3, "at": "q = (1/7, 1/7, 0)", "equivalent_wavevectors": 12, "frequency_cm-1": 78, "speed_km_per_s": 8.2, "lifetime_ps": null, "percent_of_heat": null}, {"branch": 1, "at": "q = (2/7, 1/7, 1/7)", "equivalent_wavevectors": 24, "frequency_cm-1": 69, "speed_km_per_s": 4.0, "lifetime_ps": null, "percent_of_heat": null}, {"branch": 3, "at": "q = (2/7, 1/7, 1/7)", "equivalent_wavevectors": 24, "frequency_cm-1": 128, "speed_km_per_s": 6.6, "lifetime_ps": null, "percent_of_heat": null}, {"branch": 2, "at": "q = (2/7, 1/7, 1/7)", "equivalent_wavevectors": 24, "frequency_cm-1": 71, "speed_km_per_s": 4.0, "lifetime_ps": null, "percent_of_heat": null}, {"branch": 3, "at": "q = (2/7, 0, 0)", "equivalent_wavevectors": 6, "frequency_cm-1": 105, "speed_km_per_s": 7.3, "lifetime_ps": null, "percent_of_heat": null}, {"branch": 1, "at": "q = (2/7, 2/7, 0)", "equivalent_wavevectors": 12, "frequency_cm-1": 77, "speed_km_per_s": 3.8, "lifetime_ps": null, "percent_of_heat": null}], "heat_capacity_weighted_anharmonic_linewidth_percent_of_frequency": 0.86, "cubic_forces_at_classical_thermal_displacements_percent_of_harmonic": 11, "four_phonon_percent_of_heat_carrying_phonons_scattering": 5, "tunnelling_percent_of_conductivity": 2}, "measured": ["Measured: thermal conductivity 30 W/(m K) (298 K)."], "structure": {"cell": {"a": 7.462}, "sites": [["Zn", "8c", 0.1527, 0.1527, 0.1527], ["B", "12d", 0.25, 0.5, 0], ["O", "2a", 0, 0, 0], ["O", "24g", 0.14, 0.14, 0.4151]], "relaxed_in": "r²SCAN", "starting_structure": "a measured one from the Crystallography Open Database"}, "ground_state": {"method": "r²SCAN", "program": "dft", "energy_above_hull_meV_per_atom": 0, "magnetic_order": "none"}, "notes_on_the_results": {"notes": ["The isotopes' scattering is by Tamura's formula, with each atom's density of modes from our own sum over 14,492 wavevectors, in place of phono3py's widths. The Boltzmann equation's time includes two further solutions that were made as checks.", "The conductivity may not be converged, since the mesh of phonons has only 343 wavevectors.", "In a piezoelectric crystal single modes' lifetimes are sensitive to the dynamical quadrupoles, which are left out. So the listed modes have no lifetimes or shares of the heat, and only the speed is given for the carriers.", "The conductivity would be 5% higher without four-phonon scattering, and 1% lower in the relaxation-time approximation.", "Our own correction for the longest sound waves, which phono3py's mesh samples poorly, gives 23% of the conductivity.", "Tunnelling isn't calculated again for the mean values without four-phonon scattering, with one isotope of each element and in grains, but is held at 0.49 W/(m K).", "By the fitted force constants, the lowest optical mode at Γ is 137 cm⁻¹, with 84% of its kinetic energy on Zn and 14% on O (14% on O2); and the lowest mode of the waves that double the cell, at N, is 110 cm⁻¹, with 68% of its kinetic energy on Zn and 24% on O (24% on O2).", "A separate calculation of its harmonic spectrum, by frozen waves, found no imaginary mode at its own wavevectors."]}, "run_times": {"this_property": ["Drawing of randomly displaced supercells: 3 s on 4 vCPUs (AMD EPYC).", "r²SCAN single point, 44 runs: from 7 s (92 atoms, 4 k-points) to 23 s (115 atoms, 9 k-points) on 16 vCPUs (AMD EPYC), summing to 7.9 min.", "r²SCAN single point, 8 runs: from 14 s (69 atoms, 4 k-points) to 19 s (115 atoms, 2 k-points) on 4 vCPUs (AMD EPYC), summing to 2.1 min.", "r²SCAN DFPT permittivity and Born charges with their ground state (23 atoms, 4×4×4 k-mesh, further k-points of its own for the field's response): 8 s on 16 vCPUs (AMD EPYC).", "phono3py and FourPhonon, phonon Boltzmann transport with three-phonon scattering and randomly sampled four-phonon processes, after a fit of force constants to given forces (23 atoms, 343 three-phonon q-points): 4.5 min on 16 vCPUs (Intel Xeon).", "Together these used 3.5 vCPU-hours."]}}